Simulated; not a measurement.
{"formula": "LiInNb3Cl9", "space_group": "P-1", "property": "effective masses", "method": {"name": "r²SCAN without spin–orbit coupling or phonons, as the bare bands' conductivity masses, averaged over each edge's carriers at 300 K", "program": "The DFT code and BoltzTraP2 26.3.1"}, "notes": ["A carrier's mass is the harmonic mean over directions.", "The distance to the next band is the least at one k-point, among the states within 0.1 eV of the edge.", "A density-of-states mass gives the effective density of states at 300 K, and can lie under the conductivity mass where a band isn't parabolic.", "Coordinates of k are in the reciprocal axes of the conventional cell."], "caution": "Some of these results are doubtful; see the notes after them.", "structure": {"cell": {"a": 9.288, "b": 9.338, "c": 9.357, "alpha": 119.19, "beta": 104.94, "gamma": 96.86}, "sites": [["Li", "2i", 0.1154, 0.0471, 0.1886], ["In", "2i", 0.1518, 0.7305, 0.5069], ["Nb", "2i", 0.3577, 0.2986, 0.9801], ["Nb", "2i", 0.3592, 0.4273, 0.752], ["Nb", "2i", 0.3673, 0.6554, 0.1079], ["Cl", "2i", 0.1688, 0.0363, 0.9458], ["Cl", "2i", 0.1662, 0.1733, 0.6809], ["Cl", "2i", 0.1679, 0.3343, 0.4369], ["Cl", "2i", 0.1763, 0.4443, 0.1016], ["Cl", "2i", 0.177, 0.5977, 0.8326], ["Cl", "2i", 0.1982, 0.8463, 0.2484], ["Cl", "2i", 0.488, 0.0792, 0.8495], ["Cl", "2i", 0.4908, 0.2341, 0.5814], ["Cl", "2i", 0.4987, 0.3484, 0.2692]], "relaxed_in": "r²SCAN", "starting_structure": "a calculated one from the Materials Project"}, "values": {"electron_mass_mₑ": 13, "electron_masses_by_direction_mₑ": {"at 19° from the normal to the bc plane": 7.9, "at 10° from [011]": 14, "at 22° from [01−1]": 24}, "electron_density_of_states_mass_mₑ": 12, "effective_density_of_conduction_states_at_300_K_per_cm3": 1.1e+21, "conduction_bottom_at": "near k = (−0.19, 0.34, 0.33)", "distance_to_the_next_conduction_band_eV": 0.0, "hole_mass_mₑ": 2.0, "hole_masses_by_direction_mₑ": {"at 3° from [101]": 1.4, "at 10° from [011]": 2.0, "at 11° from [110]": 3.2}, "hole_density_of_states_mass_mₑ": 1.8, "effective_density_of_valence_states_at_300_K_per_cm3": 5.9e+19, "valence_top_at": "Γ", "distance_to_the_next_valence_band_eV": 1.05}, "ground_state": {"method": "r²SCAN", "program": "dft", "energy_above_hull_meV_per_atom": 0, "magnetic_order": "none"}, "notes_on_the_results": {"notes": ["The interpolation failed our checks on a uniform k-mesh of 100 points, so these masses are from one of 240, with any finer points near the band edges.", "A check of the slopes at some points suggests that the interpolation makes the electrons about 10% too heavy.", "The remaining notes are on the crystal's structure and ground state.", "At its size, the gap in r²SCAN is typically 20 to 40% too narrow, by our tests, and can be under half the real one."], "on_the_method": {"known_error": "We have no test on bands as narrow as its electrons', whose masses depend strongly on the functional, and whose real carriers often hop as small polarons, while in our tests the holes' masses of nine semiconductors were 13% off HSE06's."}}, "run_times": {"this_property": ["r²SCAN single point with band energies, 13 runs (28 atoms, 3×3×3 k-mesh): from 11 s (bands at 1 k-point) to 2.0 min (bands at 770 k-points) on 16 vCPUs (AMD EPYC), summing to 11 min.", "BoltzTraP2, band interpolation and Boltzmann transport (28 atoms, 9 bands, 352 irreducible k-points): 6 s on 4 vCPUs (Intel Xeon).", "BoltzTraP2, band interpolation and Boltzmann transport (28 atoms, 9 bands, 1,656 irreducible k-points): 2.7 min on 32 vCPUs (AMD EPYC).", "Together these used 4.3 vCPU-hours."]}}